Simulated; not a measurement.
{"formula": "SrNiSn4", "space_group": "Cmcm", "property": "optical response and colour of a metal", "method": {"name": "r²SCAN", "program": "dft", "known_error": "In our tests on 21 metals, its reflectance near 633 nm missed the measured one by 4 percentage points in the median, but by 19 to 28 in copper, TiN and AuAl₂, and in an earlier test by 38 in VN."}, "notes": ["The spectrum is that of independent particles, without local fields or spin–orbit coupling. The free electrons' damping isn't calculated, but taken as 0.1 eV. The transitions between bands are smeared by 0.1 eV, and their lifetimes, which would smooth peaks and dips, are left out.", "A reflectance is a flat surface's at normal incidence, and the colour is that of its mirror reflection in daylight. They and ε are means over polarisations. The film is free-standing and has that mean ε, and the sunlight is AM1.5G. The sphere is far smaller than the wavelength, and a value for a range is a mean over photon energy.", "The lowest plasmon is taken as the first energy at which ε₁ rises through zero with an ε₂ under 2, or under 5 if that zero is sharp. The strongest peak of energy loss can lie far higher. Over 8 eV ε₁ often grazes zero, so the plasmon can be many eV wide, and another zero could have counted. Its energy hasn't been tested against measurement.", "The remaining notes are on the crystal's structure and ground state.", "r²SCAN puts grey tin, the reference for Sn, about 0.1 eV per atom too far below white tin, the metal (against the real difference in Mehl et al., arXiv:2010.07168). So a metal's formation energy can be about 0.1 eV too high for each Sn atom, as our fit to measured intermetallics also finds, with a wide scatter. That changes its energy above the hull only where elemental Sn is a competing phase."], "structure": {"cell": {"a": 4.446, "b": 18.52, "c": 7.166}, "sites": [["Sr", "4c", 0, 0.3849, 0.25], ["Ni", "4c", 0, 0.7131, 0.25], ["Sn", "4a", 0, 0, 0], ["Sn", "4c", 0, 0.5747, 0.25], ["Sn", "8f", 0, 0.193, 0.0403]], "relaxed_in": "r²SCAN", "starting_structure": "a calculated one from the Alexandria database"}, "values": {"unscreened_plasma_energy_of_free_electrons_eV": 4.78, "least_unscreened_plasma_energy_over_polarisations_eV": 4.59, "polarisation_of_plasmon_and_onset": "none, as they are those of the mean ε", "lowest_plasmon_eV": 13.23, "interband_onset_eV": null, "reflectance_percent": {"450 nm": 64, "550 nm": 65, "633 nm": 69, "650 nm": 70}, "permittivity_at_633_nm": {"ε1": -14, "ε2": 20}, "interband_ε2": {"0.5 eV": 112, "0.75 eV": 68, "1 eV": 46, "1.25 eV": 37, "1.5 eV": 32, "2 eV": 20, "3 eV": 12, "5 eV": 6.0}, "plasmonic_quality_−ε1/ε2_at_633_nm": 0.67, "colour_CIELAB": {"L*": 85, "a*": 1, "b*": 2, "C*": 3}, "sunlight_absorbed_by_an_opaque_piece_percent": 29, "daylight_through_a_10_nm_film_percent": 21, "width_of_hyperbolic_range_eV": 0.0, "absorption_of_a_small_sphere_in_water_um2_per_um3": {"400 to 700 nm": 15, "700 to 1350 nm": 3.4}, "mean_interband_ε2_from_800_to_2500_nm": 54}, "ground_state": {"method": "r²SCAN", "program": "dft", "energy_above_hull_meV_per_atom": 68, "magnetic_order": "none"}, "notes_on_the_results": {"notes": ["The free electrons' plasma energy is 4.78 eV (4.9 along a, 4.6 along b and 4.9 along c). With the transitions between bands, the lowest plasmon lies at 13.23 eV, where the mean ε₁ rises through zero and ε₂, with the free electrons' part, is 0.35.", "The mean ε₂ of the transitions between bands is already over 1 at 0.3 eV, the lowest energy that is looked at, so no onset is given. A clear window, in which it stays under 1 just above the plasmon, is looked for only where the plasmon lies under 5 eV.", "At 633 nm, depending on the polarisation, it reflects 68% along a, 67% along b and 72% along c, a contrast of 4 points by the unrounded values.", "The absorption of a small sphere of it in water has no strong, clear peak between 0.5 and 5 eV, but rises to 88 μm² per μm³ by 5 eV. The sphere's plasmon needs ε₁ near −3.5 and a small ε₂."]}, "run_times": {"this_property": ["r²SCAN single point with independent-particle optics (12 atoms, 200 k-points, 100-point k-mesh for the optics, 188 bands, k·p interpolation between the k-points): 3.0 min on 4 vCPUs (Intel Xeon)."]}}